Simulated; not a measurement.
{"formula": "V14WAl", "space_group": "Cmmm", "property": "orbital make-up of the electronic states", "method": {"name": "r²SCAN, with Löwdin's projections of the states", "program": "our DFT code", "known_error": "In our tests on 61 crystals, our DFT code and VASP agreed within 0.05 eV on a centre and 1 point on a share nine times in ten, but another choice of orbitals often changes a share by 10 to 60% of itself, and typically moves a centre by 0.1 eV, or by 0.3 for an early metal's d and 0.7 for a metal's p."}, "notes": ["Our DFT code projects the states on free atoms' orbitals, made orthogonal by Löwdin's method, and our own script averages over energy, so counts and shares are approximate.", "A shell's centre is the mean energy of the middle 80% of its filled states, over all its element's atoms, and its marks are the means around their 10% and 90% points. Its count includes its share of the bonds, so a formally empty shell has one too.", "Energies are from the Fermi level, and states are counted down to −17 eV. A shell may have gaps between its marks, so its centre is a mean and needn't be a level. Weight in a distant band can pull a mark far out, and the centre too.", "Densities of states are of both spins, and are converged to about 5%, except beside narrow peaks and in dips. Those at the Fermi level are averaged over about 0.1 eV, so beside a steep edge they take in its tail.", "The rest of the states lies in shells that aren't named, such as most elements' outer s, or in no orbital, as between the atoms. Most metals' empty p shells aren't projected on, so their neighbours' counts and shares take in part of that weight.", "These states are calculated without spin–orbit coupling, which would split W 5d."], "caution": "The crystal's structure or ground state is in some doubt; see the notes after the results.", "structure": {"cell": {"a": 6.025, "b": 8.682, "c": 8.371}, "sites": [["V", "2a", 0, 0, 0], ["V", "2b", 0.5, 0, 0], ["V", "4e", 0.25, 0.25, 0], ["V", "4f", 0.25, 0.25, 0.5], ["V", "8n", 0, 0.2447, 0.248], ["V", "8o", 0.259, 0, 0.2416], ["W", "2c", 0.5, 0, 0.5], ["Al", "2d", 0, 0, 0.5]], "relaxed_in": "r²SCAN", "starting_structure": "a calculated one from the Alexandria database"}, "values": {"filled_shells": {"V 3d": {"electrons_per_atom": 4.0, "centre_eV": -1.47, "lower_mark_eV": -3.1, "upper_mark_eV": -0.3}, "W 5d": {"electrons_per_atom": 5.2, "centre_eV": -2.26, "lower_mark_eV": -3.7, "upper_mark_eV": -0.8}, "Al 3p": {"electrons_per_atom": 2.7, "centre_eV": -2.82, "lower_mark_eV": -5.0, "upper_mark_eV": -0.7}}, "states_at_the_fermi_level_per_eV_per_atom": 1.0, "mean_states_per_eV_per_atom_in_ranges_from_the_fermi_level": {"−1.5 to 0 eV": 1.53, "−0.3 to 0 eV": 1.17, "0 to 0.3 eV": 1.04, "0 to 1.5 eV": 0.8}, "shares_at_the_fermi_level_percent": {"V 3d": 82, "W 5d": 2, "Al 3p": 2, "the rest": 14}, "states_at_the_fermi_level_per_eV_per_atom_of_its_element": {"V 3d": 0.94, "W 5d": 0.4, "Al 3p": 0.25}}, "ground_state": {"method": "r²SCAN", "program": "our DFT code", "energy_above_hull_meV_per_atom": 26, "magnetic_order": "antiferromagnetic"}, "notes_on_the_results": {"notes": ["Within 1.5 eV of the Fermi level the density of states, per eV and atom and averaged over about 0.1 eV, is highest (1.76) at the lower end of that range. Within 1.5 eV of the Fermi level it is lowest (0.63) at +0.80 eV.", "The remaining notes are on the crystal's structure and ground state.", "DFT often gives a metal weak moments that the real one lacks, so this one's may not be real.", "In its magnetic order, a distortion strains the crystal by up to 0.4% and shifts atoms by up to 0.04 Å, which is averaged out in the structure that is given."]}, "run_times": {"this_property": ["Our DFT code, r²SCAN single point with density of states (32 atoms, 140 k-points, 728-point k-mesh for the density of states, spin-polarised): 29 min on 16 vCPUs (AMD EPYC)."]}}